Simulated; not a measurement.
{"formula": "Cs2AgHgF6", "space_group": "I4/mmm", "property": "altermagnetism and spin splitting", "method": {"name": "r²SCAN", "program": "dft", "known_error": "Its classing of a given order agreed with a second analysis for all 137 antiferromagnets in our tests, so it is as sure as the calculated order and structure."}, "notes": ["In the calculated order, spins are opposed in half of the Ag–Ag pairs at 6.39 Å and in half at 6.47 Å. The real crystal's pattern can be another.", "The values leave out spin–orbit coupling.", "The remaining notes are on the crystal's structure and ground state.", "r²SCAN can choose the wrong magnetic order, or give one to a crystal that really has none."], "caution": "The crystal's structure or ground state is in some doubt; see the notes after the results.", "values": {"is_altermagnet": false, "largest_spin_moment_within_a_sphere_μB": 0.52}, "structure": {"cell": {"a": 6.392, "c": 9.265}, "sites": [["Cs", "4d", 0, 0.5, 0.25], ["Ag", "2a", 0, 0, 0], ["Hg", "2b", 0, 0, 0.5], ["F", "4e", 0, 0, 0.273], ["F", "8h", 0.2331, 0.2331, 0]], "relaxed_in": "r²SCAN", "starting_structure": "a calculated one from the Alexandria database"}, "ground_state": {"method": "r²SCAN", "program": "dft", "energy_above_hull_meV_per_atom": 4, "magnetic_order": "antiferromagnetic"}, "notes_on_the_results": {"notes": ["It isn't an altermagnet, since a translation takes one spin's atoms to the other's, which makes the two spins' bands the same at every k-point. None of the orders that were searched is one.", "The remaining notes are on the crystal's structure and ground state.", "Without a U, the gap in r²SCAN of a compound with moments on an open d shell can be several times too narrow."]}}